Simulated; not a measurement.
{"subject": "Diffusion of Ag along the Σ19 (331)[1-10] symmetric tilt boundary of Cu (fcc)", "series": ["Solutes and the host's own atoms diffusing along the Σ19 (331)[1-10] symmetric tilt boundary of Cu (fcc), in which the moving element changes", "Diffusion of Ag along grain boundaries of Cu (fcc), in which the boundary changes", "Diffusion of Ag along the Σ19 (331)[1-10] symmetric tilt boundary of metals, in which the host changes"], "method": "Plane-wave PAW r²SCAN, at a cutoff of 450 eV, with no spin–orbit coupling, zero-point energy, tunnelling or entropy. The periodic cell has 224 sites and one defect, 10.1 Å from its images. Its size is fixed, as are the atoms at its second boundary, 11.7 Å away. The perfect crystal's cell has 108 sites, and meshes that are about as dense. A learned potential proposed the defect's forms and the hops between them, some of several atoms at once, within about 4.5 Å of the boundary. An optimiser of ours then relaxed on r²SCAN's forces the forms that might be lowest, and the forms and saddles of the lowest routes, aiming at 0.03 eV/Å, on 4 k-points and with a Gaussian smearing of 0.25 eV. Those runs had no spin. It passed by those of the host's hops that the potential, corrected by the case's DFT results, put about 0.3 eV or more under their route's top. Hops in which atoms pass from site to site in a ring round the cell were left out. Each relaxed hop was traced from end to end, in steps that move no atom by more than about 1 Å, so a short one may have no points but its ends and its top. No frequencies were calculated. Each energy is a single point on 24 k-points, with a search for lower electronic states, extrapolated from a smearing of 0.15 eV. There the program solves a few k-points and interpolates to the rest, and the search's trials take a coarser mesh. The other methods are such single points on r²SCAN's deciding structures, on 24 k-points, scaled to their own volume of Cu: PBEsol (360 eV, lengths × 0.9964) and RPBE (360 eV, lengths × 1.0269). Lengths, charges and moments are r²SCAN's. A route is a chain of hops that carries Ag on without end, at least partly along the named direction, and its migration barrier is its highest point over that defect's lowest form. A guest and its vacancy or extra atom travel together, within about half the cell's width, so routes on which they part are left out. Each activation energy counts from the lowest state in its own cell, so where the boundary binds the mover it can have a higher one than the crystal and still carry more. An activation energy adds the cost of forming that defect from the lowest state of Ag in the same cell, with the host's atoms taken from or given to the perfect crystal.", "known_errors": "In random cases without a gap, a second search, twice as hard and on another potential, changed the easiest direction's value by 0.03 eV on average (2% of the mean value), and by over 0.1 eV in 4 of 32, and the other direction's by 0.02 eV on average (1% of the mean value), and by over 0.1 eV in 3 of 32. In tests, mostly of metals' grain boundaries, a new search in a cell of about twice the area changed the easiest direction's value by 0.15 eV on average (8% of the mean value), and by over 0.1 eV in 7 of 12, and the other direction's by 0.13 eV on average (6% of the mean value), and by over 0.1 eV in 3 of 11. One ordered boundary or interface at 0 K isn't a real one, which is more disordered and has many routes.", "lab_check": "This sort missed its lab check, of activation energies in metals. Differences between guests in one metal were off by 0.41 eV, or 148% of their measured size. Differences between metals' self-diffusion were off by 0.50 eV, or 54% of their measured size. Most guests' measurements are of the triple product, which includes segregation, and were compared with the route's top over the guest in the perfect crystal. The median of three of our higher-energy boundaries stood for a polycrystal. Each was taken in its easiest direction, though a real polycrystal needs the harder ones too.", "clean_boundary": {"method": "r²SCAN", "crystal": "fcc", "sigma": 19, "disorientation_deg": 26.53, "energy_J_m2": 0.893, "excess_volume_A": 0.22, "work_of_separation_J_m2": 2.73, "roomiest_hole_radius_A": 2.01, "roomiest_hole_radius_in_the_bulk_A": 1.79, "repeat_in_coincidence_cells": 2, "found_by": "A search of 4,883 trials on interatomic potentials, ranked by the learned PET-MAD, varied the grains' slide, the boundary's number of atoms and its repeat, at the crystal's composition. r²SCAN relaxed the lowest candidates, and this is the lowest of those that ended soundly, or the simplest that ties with it. Another form lies within 3% of its energy."}, "in_the_perfect_crystal": [{"defect": "Ag on a site", "searched": {"PET-MAD": {"starts": 5, "forms": 1}, "r²SCAN": {"forms": 1}}, "forms": [{"form": "A", "Ag": {"neighbours_A": {"Cu": [2.59, 2.59, 2.59, 2.59, 2.59, 2.59, 2.59, 2.59, 2.59, 2.59, 2.59, 2.59]}, "next_atom_beyond_those_A": 3.57, "Voronoi_volume_A3": 12.3, "from_the_nearest_Cu_site_A": 0.0, "Bader_charge_e": -0.17}, "over_the_lowest_form_eV": {"r²SCAN": 0.0}}], "lowest_form_over_the_lowest_state_of_Ag_here_eV": {"r²SCAN": 0.0, "PBEsol": 0.0, "RPBE": 0.0}}, {"defect": "Ag in place of Cu, with one Cu vacancy", "searched": {"PET-MAD": {"starts": 20, "forms": 6, "paths": 13}, "r²SCAN": {"forms": 2, "paths": 2, "further_tops_looked_at": 1}}, "forms": [{"form": "A", "Ag": {"neighbours_A": {"Cu": [2.55, 2.55, 2.55, 2.55, 2.59, 2.59, 2.63, 2.64, 2.64, 2.64, 2.69]}, "next_atom_beyond_those_A": 3.43, "Voronoi_volume_A3": 13.5, "from_the_nearest_Cu_site_A": 0.14, "Bader_charge_e": -0.15}, "emptiest_Cu_site_before_it_was_emptied": {"neighbours_A": {"Cu": [2.53, 2.53, 2.53, 2.53, 2.53, 2.53, 2.53, 2.53, 2.53, 2.53, 2.53, 2.53]}, "next_atom_beyond_those_A": 3.58, "Voronoi_volume_A3": 11.4}, "nearest_atom_to_that_site_now_A": 2.38, "Ag_to_that_A": 2.38, "over_the_lowest_form_eV": {"r²SCAN": 0.0}}, {"form": "B", "Ag": {"neighbours_A": {"Cu": [2.58, 2.59, 2.59, 2.59, 2.59, 2.59, 2.6, 2.6, 2.6, 2.6, 2.6, 2.6]}, "next_atom_beyond_those_A": 3.56, "Voronoi_volume_A3": 12.3, "from_the_nearest_Cu_site_A": 0.02, "Bader_charge_e": -0.17}, "emptiest_Cu_site_before_it_was_emptied": {"neighbours_A": {"Cu": [2.53, 2.53, 2.53, 2.53, 2.53, 2.53, 2.53, 2.53, 2.53, 2.53, 2.53, 2.53]}, "next_atom_beyond_those_A": 3.58, "Voronoi_volume_A3": 11.4}, "nearest_atom_to_that_site_now_A": 2.45, "Ag_to_that_A": 4.36, "over_the_lowest_form_eV": {"r²SCAN": 0.15}}], "lowest_form_over_the_lowest_state_of_Ag_here_eV": {"r²SCAN": 1.0, "PBEsol": 1.11, "RPBE": 0.87}, "main_hops": [{"hop": 1, "between_forms": ["A", "A"], "atoms_that_move_A": [["Ag", 2.24]], "Ag_at_the_top": {"neighbours_A": {"Cu": [2.44, 2.44, 2.44, 2.44, 2.77, 2.77, 2.77, 2.77]}, "next_atom_beyond_those_A": 3.3, "Voronoi_volume_A3": 15.3, "Bader_charge_e": -0.05}, "top_over_its_two_ends_eV": {"r²SCAN": [0.63, 0.63]}, "top_over_the_lowest_form_eV": {"r²SCAN": 0.63}}, {"hop": 2, "between_forms": ["A", "B"], "atoms_that_move_A": [["Cu", 2.43]], "Cu_at_the_top": {"neighbours_A": {"Cu": [2.34, 2.34, 2.34, 2.34]}, "next_atom_beyond_those_A": 2.72, "Voronoi_volume_A3": 14.4, "Bader_charge_e": 0.08}, "top_over_its_two_ends_eV": {"r²SCAN": [0.8, 0.65]}, "top_over_the_lowest_form_eV": {"r²SCAN": 0.8}}], "lowest_route_in_any_direction": {"hops_in_a_repeat": 7, "repeat_A": 2.53, "highest_hop": 2, "migration_barrier_eV": {"r²SCAN": 0.8, "PBEsol": 0.81, "RPBE": 0.69}}}, {"defect": "Ag as an interstitial, or on a site beside an interstitial Cu atom", "not_calculated": "The learned potential put this defect's forms, and any routes that it found, over 1 eV above another's."}], "at_the_boundary": [{"defect": "Ag on a site", "searched": {"PET-MAD": {"starts": 27, "forms": 11}, "r²SCAN": {"forms": 3}}, "forms": [{"form": "A", "Ag": {"height_A": 0.0, "neighbours_A": {"Cu": [2.46, 2.58, 2.58, 2.6, 2.61, 2.61, 2.65, 2.66, 2.8, 2.8, 2.82]}, "next_atom_beyond_those_A": 3.21, "Voronoi_volume_A3": 13.9, "from_the_nearest_Cu_site_A": 0.13, "Bader_charge_e": -0.1}, "over_the_lowest_form_eV": {"r²SCAN": 0.0}}, {"form": "B", "Ag": {"height_A": 2.28, "neighbours_A": {"Cu": [2.59, 2.59, 2.64, 2.64, 2.65, 2.65, 2.68, 2.68, 2.68, 2.68, 2.74, 2.74, 2.74]}, "next_atom_beyond_those_A": 3.63, "Voronoi_volume_A3": 13.0, "from_the_nearest_Cu_site_A": 0.05, "Bader_charge_e": -0.14}, "over_the_lowest_form_eV": {"r²SCAN": 0.02}}, {"form": "C", "Ag": {"height_A": 1.55, "neighbours_A": {"Cu": [2.46, 2.56, 2.56, 2.6, 2.6, 2.66, 2.66, 2.68, 2.68, 2.68, 2.98]}, "next_atom_beyond_those_A": 3.37, "Voronoi_volume_A3": 13.8, "from_the_nearest_Cu_site_A": 0.19, "Bader_charge_e": -0.12}, "over_the_lowest_form_eV": {"r²SCAN": 0.06}}], "lowest_form_over_the_lowest_state_of_Ag_here_eV": {"r²SCAN": 0.0, "PBEsol": 0.0, "RPBE": 0.0}}, {"defect": "Ag in place of Cu, with one Cu vacancy", "searched": {"PET-MAD": {"starts": 263, "forms": 240, "paths": 479}, "r²SCAN": {"forms": 16, "paths": 14, "further_tops_looked_at": 15}}, "forms": [{"form": "A", "Ag": {"height_A": 0.69, "neighbours_A": {"Cu": [2.71, 2.71, 2.77, 2.77, 2.78, 2.8, 2.8, 2.8, 2.8, 2.8, 2.81]}, "next_atom_beyond_those_A": 3.18, "Voronoi_volume_A3": 16.3, "from_the_nearest_Cu_site_A": 1.19, "Bader_charge_e": -0.01}, "emptiest_Cu_site_before_it_was_emptied": {"height_A": 0.04, "neighbours_A": {"Cu": [2.39, 2.48, 2.51, 2.51, 2.51, 2.51, 2.53, 2.53, 2.73, 2.73, 2.73]}, "next_atom_beyond_those_A": 3.34, "Voronoi_volume_A3": 12.4}, "nearest_atom_to_that_site_now_A": 1.27, "Ag_to_that_A": 1.27, "over_the_lowest_form_eV": {"r²SCAN": 0.0}}, {"form": "B", "Ag": {"height_A": 1.25, "neighbours_A": {"Cu": [2.48, 2.54, 2.58, 2.6, 2.63, 2.72, 2.79, 2.8, 2.87, 2.9, 3.04]}, "next_atom_beyond_those_A": 3.14, "Voronoi_volume_A3": 15.2, "from_the_nearest_Cu_site_A": 0.66, "Bader_charge_e": -0.08}, "emptiest_Cu_site_before_it_was_emptied": {"height_A": 0.92, "neighbours_A": {"Cu": [2.42, 2.42, 2.44, 2.44, 2.44, 2.48, 2.53, 2.53, 2.56, 2.56]}, "next_atom_beyond_those_A": 3.12, "Voronoi_volume_A3": 11.9}, "nearest_atom_to_that_site_now_A": 1.9, "Ag_to_that_A": 1.9, "over_the_lowest_form_eV": {"r²SCAN": 0.56}}, {"form": "C", "Ag": {"height_A": 1.58, "neighbours_A": {"Cu": [2.45, 2.51, 2.59, 2.61, 2.62, 2.66, 2.73, 2.75, 2.76, 3.01, 3.05]}, "next_atom_beyond_those_A": 3.46, "Voronoi_volume_A3": 15.0, "from_the_nearest_Cu_site_A": 0.27, "Bader_charge_e": -0.1}, "emptiest_Cu_site_before_it_was_emptied": {"height_A": 1.73, "neighbours_A": {"Cu": [2.39, 2.47, 2.47, 2.5, 2.53, 2.53, 2.53, 2.53, 2.56, 2.56]}, "next_atom_beyond_those_A": 3.12, "Voronoi_volume_A3": 12.4}, "nearest_atom_to_that_site_now_A": 2.17, "Ag_to_that_A": 2.31, "over_the_lowest_form_eV": {"r²SCAN": 0.64}}, {"form": "D", "Ag": {"height_A": 1.61, "neighbours_A": {"Cu": [2.45, 2.51, 2.57, 2.6, 2.63, 2.64, 2.66, 2.67, 2.69, 2.8, 3.02]}, "next_atom_beyond_those_A": 3.4, "Voronoi_volume_A3": 13.9, "from_the_nearest_Cu_site_A": 0.15, "Bader_charge_e": -0.15}, "emptiest_Cu_site_before_it_was_emptied": {"height_A": 0.04, "neighbours_A": {"Cu": [2.39, 2.48, 2.51, 2.51, 2.51, 2.51, 2.53, 2.53, 2.73, 2.73, 2.73]}, "next_atom_beyond_those_A": 3.34, "Voronoi_volume_A3": 12.4}, "nearest_atom_to_that_site_now_A": 1.31, "Ag_to_that_A": 3.35, "host_atoms_well_off_their_sites": 1, "over_the_lowest_form_eV": {"r²SCAN": 0.7}}, {"form": "E", "Ag": {"height_A": 1.57, "neighbours_A": {"Cu": [2.51, 2.54, 2.56, 2.56, 2.58, 2.59, 2.59, 2.59, 2.65, 2.7, 2.74]}, "next_atom_beyond_those_A": 3.27, "Voronoi_volume_A3": 13.1, "from_the_nearest_Cu_site_A": 0.2, "Bader_charge_e": -0.15}, "emptiest_Cu_site_before_it_was_emptied": {"height_A": 1.1, "neighbours_A": {"Cu": [2.42, 2.42, 2.44, 2.44, 2.47, 2.47, 2.48, 2.51, 2.51, 2.53, 2.53]}, "next_atom_beyond_those_A": 3.27, "Voronoi_volume_A3": 11.2}, "nearest_atom_to_that_site_now_A": 2.19, "Ag_to_that_A": 4.3, "over_the_lowest_form_eV": {"r²SCAN": 0.9}}, {"form": "F", "Ag": {"height_A": 1.56, "neighbours_A": {"Cu": [2.52, 2.52, 2.56, 2.56, 2.57, 2.57, 2.59, 2.59, 2.73, 2.74, 2.76]}, "next_atom_beyond_those_A": 3.1, "Voronoi_volume_A3": 13.2, "from_the_nearest_Cu_site_A": 0.2, "Bader_charge_e": -0.17}, "emptiest_Cu_site_before_it_was_emptied": {"height_A": 1.73, "neighbours_A": {"Cu": [2.39, 2.47, 2.47, 2.5, 2.53, 2.53, 2.53, 2.53, 2.56, 2.56]}, "next_atom_beyond_those_A": 3.12, "Voronoi_volume_A3": 12.4}, "nearest_atom_to_that_site_now_A": 2.0, "Ag_to_that_A": 3.54, "over_the_lowest_form_eV": {"r²SCAN": 0.93}}, {"form": "G", "Ag": {"height_A": 0.88, "neighbours_A": {"Cu": [2.49, 2.5, 2.5, 2.51, 2.54, 2.59, 2.6, 2.6, 2.68, 2.69]}, "next_atom_beyond_those_A": 3.06, "Voronoi_volume_A3": 13.0, "from_the_nearest_Cu_site_A": 0.13, "Bader_charge_e": -0.16}, "emptiest_Cu_site_before_it_was_emptied": {"height_A": 0.04, "neighbours_A": {"Cu": [2.39, 2.48, 2.51, 2.51, 2.51, 2.51, 2.53, 2.53, 2.73, 2.73, 2.73]}, "next_atom_beyond_those_A": 3.34, "Voronoi_volume_A3": 12.4}, "nearest_atom_to_that_site_now_A": 1.39, "Ag_to_that_A": 4.08, "host_atoms_well_off_their_sites": 1, "over_the_lowest_form_eV": {"r²SCAN": 0.93}}], "lowest_form_over_the_lowest_state_of_Ag_here_eV": {"r²SCAN": 0.22, "PBEsol": 0.28, "RPBE": 0.16}, "main_hops": [{"hop": 1, "between_forms": ["D", "A"], "atoms_that_move_A": [["Cu", 2.39], ["Cu", 1.24], ["Ag", 1.06]], "Ag_at_the_top": {"height_A": 1.39, "neighbours_A": {"Cu": [2.51, 2.56, 2.58, 2.59, 2.64, 2.65, 2.76, 2.79, 2.81, 2.81, 2.92, 3.13]}, "next_atom_beyond_those_A": 3.27, "Voronoi_volume_A3": 14.4, "Bader_charge_e": -0.1}, "top_over_its_two_ends_eV": {"r²SCAN": [0.13, 0.83]}, "top_over_the_lowest_form_eV": {"r²SCAN": 0.83}}, {"hop": 2, "between_forms": ["D", "C"], "atoms_that_move_A": [["Ag", 2.24], ["Cu", 1.48]], "Ag_at_the_top": {"height_A": 1.38, "neighbours_A": {"Cu": [2.46, 2.53, 2.54, 2.54, 2.56]}, "next_atom_beyond_those_A": 3.01, "Voronoi_volume_A3": 16.4, "Bader_charge_e": -0.04}, "top_over_its_two_ends_eV": {"r²SCAN": [0.15, 0.21]}, "top_over_the_lowest_form_eV": {"r²SCAN": 0.84}}, {"hop": 3, "between_forms": ["G", "B"], "atoms_that_move_A": [["Cu", 2.45], ["Ag", 1.81], ["Cu", 1.08]], "Ag_at_the_top": {"height_A": 0.91, "neighbours_A": {"Cu": [2.49, 2.51, 2.51, 2.52, 2.56, 2.58, 2.64, 2.67, 2.69, 2.75]}, "next_atom_beyond_those_A": 3.03, "Voronoi_volume_A3": 13.3, "Bader_charge_e": -0.15}, "top_over_its_two_ends_eV": {"r²SCAN": [0.14, 0.51]}, "top_over_the_lowest_form_eV": {"r²SCAN": 1.07}}, {"hop": 4, "between_forms": ["one that isn't listed", "one that isn't listed"], "atoms_that_move_A": [["Cu", 2.04], ["Ag", 0.95]], "Ag_at_the_top": {"height_A": 0.72, "neighbours_A": {"Cu": [2.48, 2.51, 2.51, 2.52, 2.59, 2.63, 2.64, 2.71, 2.72, 2.79, 2.79, 3.14]}, "next_atom_beyond_those_A": 3.54, "Voronoi_volume_A3": 13.4, "Bader_charge_e": -0.16}, "top_over_the_lowest_form_eV": {"r²SCAN": 1.1}}, {"hop": 5, "between_forms": ["G", "one that isn't listed"], "atoms_that_move_A": [["Cu", 2.21], ["Cu", 1.45], ["Ag", 0.97]], "Ag_at_the_top": {"height_A": 0.77, "neighbours_A": {"Cu": [2.49, 2.53, 2.55, 2.55, 2.57, 2.58, 2.6, 2.64, 2.68, 2.74]}, "next_atom_beyond_those_A": 3.07, "Voronoi_volume_A3": 13.3, "Bader_charge_e": -0.15}, "top_over_the_lowest_form_eV": {"r²SCAN": 1.13}}, {"hop": 6, "between_forms": ["one that isn't listed", "one that isn't listed"], "atoms_that_move_A": [["Cu", 2.46]], "Cu_at_the_top": {"height_A": 0.07, "neighbours_A": {"Cu": [2.37, 2.41, 2.41, 2.54, 2.54, 2.83], "Ag": [2.64]}, "next_atom_beyond_those_A": 3.04, "Voronoi_volume_A3": 15.0, "Bader_charge_e": 0.08}, "top_over_the_lowest_form_eV": {"r²SCAN": 1.13}}, {"hop": 7, "between_forms": ["F", "E"], "atoms_that_move_A": [["Cu", 2.3]], "Cu_at_the_top": {"height_A": 1.01, "neighbours_A": {"Cu": [2.36, 2.42, 2.42, 2.47, 2.5, 2.67, 2.82, 2.96]}, "next_atom_beyond_those_A": 3.0, "Voronoi_volume_A3": 14.3, "Bader_charge_e": 0.07}, "top_over_its_two_ends_eV": {"r²SCAN": [0.25, 0.28]}, "top_over_the_lowest_form_eV": {"r²SCAN": 1.18}}], "lowest_route_along_[1-10]": {"hops_in_a_repeat": 4, "repeat_A": {"[1-10]": 2.53, "[11-6]": 0.0}, "highest_hop": 2, "migration_barrier_eV": {"r²SCAN": 0.84, "PBEsol": 0.89, "RPBE": 0.73}}, "lowest_route_along_[11-6]": {"highest_hop": 7, "migration_barrier_eV": {"r²SCAN": 1.18, "PBEsol": 1.16, "RPBE": 1.02}}}, {"defect": "Ag as an interstitial, or on a site beside an interstitial Cu atom", "searched": {"PET-MAD": {"starts": 173, "forms": 50, "paths": 379}, "r²SCAN": {"forms": 17, "paths": 7, "further_tops_looked_at": 4}}, "forms": [{"form": "A", "Ag": {"height_A": 2.29, "neighbours_A": {"Cu": [2.6, 2.61, 2.62, 2.65, 2.66, 2.66, 2.69, 2.71, 2.73, 2.73, 2.74, 2.74, 2.75]}, "next_atom_beyond_those_A": 3.22, "Voronoi_volume_A3": 13.3, "from_the_nearest_Cu_site_A": 0.09, "Bader_charge_e": -0.1}, "Cu_atom_farthest_off_a_site": {"height_A": 0.12, "neighbours_A": {"Cu": [2.24, 2.28, 2.3, 2.31, 2.32, 2.35, 2.37, 2.41]}, "next_atom_beyond_those_A": 3.03, "Voronoi_volume_A3": 10.7, "from_the_nearest_Cu_site_A": 1.93}, "Ag_to_that_A": 3.22, "host_atoms_well_off_their_sites": 1, "over_the_lowest_form_eV": {"r²SCAN": 0.0}}, {"form": "B", "Ag": {"height_A": 0.02, "neighbours_A": {"Cu": [2.44, 2.56, 2.59, 2.6, 2.6, 2.62, 2.64, 2.7, 2.82, 2.9, 2.94, 3.11]}, "next_atom_beyond_those_A": 3.29, "Voronoi_volume_A3": 14.1, "from_the_nearest_Cu_site_A": 0.22, "Bader_charge_e": -0.09}, "Cu_atom_farthest_off_a_site": {"height_A": 0.07, "neighbours_A": {"Cu": [2.23, 2.27, 2.29, 2.3, 2.34, 2.36, 2.38, 2.43]}, "next_atom_beyond_those_A": 2.85, "Voronoi_volume_A3": 10.6, "from_the_nearest_Cu_site_A": 1.9}, "Ag_to_that_A": 4.25, "host_atoms_well_off_their_sites": 1, "over_the_lowest_form_eV": {"r²SCAN": 0.02}}, {"form": "C", "Ag": {"height_A": 0.0, "neighbours_A": {"Cu": [2.46, 2.59, 2.59, 2.6, 2.61, 2.63, 2.64, 2.66, 2.79, 2.79, 2.8]}, "next_atom_beyond_those_A": 3.31, "Voronoi_volume_A3": 13.9, "from_the_nearest_Cu_site_A": 0.1, "Bader_charge_e": -0.11}, "Cu_atom_farthest_off_a_site": {"height_A": 0.1, "neighbours_A": {"Cu": [2.24, 2.26, 2.29, 2.3, 2.32, 2.35, 2.37, 2.42]}, "next_atom_beyond_those_A": 2.89, "Voronoi_volume_A3": 10.6, "from_the_nearest_Cu_site_A": 1.94}, "Ag_to_that_A": 4.35, "host_atoms_well_off_their_sites": 1, "over_the_lowest_form_eV": {"r²SCAN": 0.05}}, {"form": "D", "Ag": {"height_A": 1.67, "neighbours_A": {"Cu": [2.52, 2.53, 2.57, 2.58, 2.61, 2.61, 2.62, 2.68, 2.71, 2.71, 2.75]}, "next_atom_beyond_those_A": 3.22, "Voronoi_volume_A3": 13.5, "from_the_nearest_Cu_site_A": 0.14, "Bader_charge_e": -0.13}, "Cu_atom_farthest_off_a_site": {"height_A": 0.03, "neighbours_A": {"Cu": [2.24, 2.24, 2.27, 2.3, 2.35, 2.51, 2.51, 2.64, 2.72], "Ag": [2.53]}, "next_atom_beyond_those_A": 3.5, "Voronoi_volume_A3": 10.8, "from_the_nearest_Cu_site_A": 1.83}, "Ag_to_that_A": 2.53, "host_atoms_well_off_their_sites": 1, "over_the_lowest_form_eV": {"r²SCAN": 0.23}}, {"form": "E", "Ag": {"height_A": 0.86, "neighbours_A": {"Cu": [2.5, 2.51, 2.51, 2.52, 2.57, 2.59, 2.6, 2.62, 2.68, 2.69]}, "next_atom_beyond_those_A": 2.99, "Voronoi_volume_A3": 13.2, "from_the_nearest_Cu_site_A": 0.16, "Bader_charge_e": -0.15}, "Cu_atom_farthest_off_a_site": {"height_A": 0.09, "neighbours_A": {"Cu": [2.24, 2.26, 2.3, 2.3, 2.32, 2.36, 2.39, 2.45]}, "next_atom_beyond_those_A": 2.79, "Voronoi_volume_A3": 10.6, "from_the_nearest_Cu_site_A": 1.92}, "Ag_to_that_A": 4.55, "host_atoms_well_off_their_sites": 1, "over_the_lowest_form_eV": {"r²SCAN": 0.29}}, {"form": "F", "Ag": {"height_A": 1.75, "neighbours_A": {"Cu": [2.45, 2.48, 2.49, 2.51, 2.57, 2.68, 2.68, 2.72, 2.73]}, "next_atom_beyond_those_A": 3.13, "Voronoi_volume_A3": 13.9, "from_the_nearest_Cu_site_A": 1.22, "Bader_charge_e": -0.11}, "Cu_atom_farthest_off_a_site": {"height_A": 0.39, "neighbours_A": {"Cu": [2.29, 2.31, 2.31, 2.34, 2.37, 2.52, 2.6], "Ag": [2.49]}, "next_atom_beyond_those_A": 2.88, "Voronoi_volume_A3": 11.7, "from_the_nearest_Cu_site_A": 1.6}, "Ag_to_that_A": 2.49, "host_atoms_well_off_their_sites": 2, "over_the_lowest_form_eV": {"r²SCAN": 0.65}}, {"form": "G", "Ag": {"height_A": 0.31, "neighbours_A": {"Cu": [2.39, 2.39, 2.41, 2.42, 2.5, 2.51, 2.51, 2.52]}, "next_atom_beyond_those_A": 3.0, "Voronoi_volume_A3": 12.5, "from_the_nearest_Cu_site_A": 1.85, "Bader_charge_e": -0.21}, "over_the_lowest_form_eV": {"r²SCAN": 0.97}}], "lowest_form_over_the_lowest_state_of_Ag_here_eV": {"r²SCAN": 0.74, "PBEsol": 0.75, "RPBE": 0.65}, "main_hops": [{"hop": 1, "between_forms": ["one that isn't listed", "one that isn't listed"], "atoms_that_move_A": [["Cu", 2.11], ["Cu", 1.99], ["Cu", 1.9]], "Cu_at_the_top": {"height_A": 0.82, "neighbours_A": {"Cu": [2.31, 2.33, 2.33, 2.35, 2.45, 2.48, 2.54, 2.6, 2.76, 2.84]}, "next_atom_beyond_those_A": 2.94, "Voronoi_volume_A3": 11.6, "Bader_charge_e": -0.02}, "top_over_the_lowest_form_eV": {"r²SCAN": 0.61}}, {"hop": 2, "between_forms": ["D", "F"], "atoms_that_move_A": [["Cu", 1.51], ["Ag", 1.25], ["Cu", 1.13]], "Ag_at_the_top": {"height_A": 1.75, "neighbours_A": {"Cu": [2.45, 2.48, 2.49, 2.51, 2.57, 2.68, 2.68, 2.72, 2.73]}, "next_atom_beyond_those_A": 3.13, "Voronoi_volume_A3": 13.9, "Bader_charge_e": -0.11}, "top": "Its higher end, as no barrier was found between the two.", "top_over_its_two_ends_eV": {"r²SCAN": [0.43, 0.0]}, "top_over_the_lowest_form_eV": {"r²SCAN": 0.65}}, {"hop": 3, "between_forms": ["E", "G"], "atoms_that_move_A": [["Cu", 2.28], ["Cu", 2.25], ["Ag", 2.04]], "Ag_at_the_top": {"height_A": 0.03, "neighbours_A": {"Cu": [2.37, 2.38, 2.51, 2.52, 2.53, 2.53, 2.56, 2.62, 2.71, 2.82]}, "next_atom_beyond_those_A": 3.49, "Voronoi_volume_A3": 12.8, "Bader_charge_e": -0.21}, "top_over_its_two_ends_eV": {"r²SCAN": [0.85, 0.17]}, "top_over_the_lowest_form_eV": {"r²SCAN": 1.15}}], "lowest_route_along_[1-10]": {"hops_in_a_repeat": 9, "repeat_A": {"[1-10]": 2.53, "[11-6]": 0.0}, "highest_hop": 2, "migration_barrier_eV": {"r²SCAN": 0.65, "PBEsol": 0.68, "RPBE": 0.56}}, "lowest_route_along_[11-6]": {"hops_in_a_repeat": 10, "repeat_A": {"[1-10]": 0.0, "[11-6]": 11.02}, "highest_hop": 3, "migration_barrier_eV": {"r²SCAN": 1.15, "PBEsol": 1.17, "RPBE": 0.98}}}], "result": {"in the perfect crystal": {"carried_in_r²SCAN_by": "Ag in place of Cu, with one Cu vacancy", "activation_energy_eV": {"r²SCAN": 1.8, "PBEsol": 1.92, "RPBE": 1.56}}, "along [1-10]": {"carried_in_r²SCAN_by": "Ag in place of Cu, with one Cu vacancy", "activation_energy_eV": {"r²SCAN": 1.06, "PBEsol": 1.17, "RPBE": 0.89}}, "along [11-6]": {"carried_in_r²SCAN_by": "Ag in place of Cu, with one Cu vacancy", "activation_energy_eV": {"r²SCAN": 1.4, "PBEsol": 1.44, "RPBE": 1.18}}, "segregation_energy_eV_negative_if_bound": {"r²SCAN": -0.34, "PBEsol": -0.32, "RPBE": -0.27}, "easiest_top_over_the_lowest_state_in_the_perfect_crystal_eV": {"r²SCAN": 0.72, "PBEsol": 0.85, "RPBE": 0.62}, "easiest_direction_less_the_perfect_crystal_eV": {"r²SCAN": -0.74, "PBEsol": -0.75, "RPBE": -0.67}, "agreement": "The methods agree on the sign. In r²SCAN, PBEsol and RPBE the activation energy is lower along the boundary. They span 0.08 eV, or 11% of the largest.", "with_the_segregation_energy_counted": {"about": "That difference plus the segregation energy is the change in the activation energy of the flux of Ag, while it's dilute and in equilibrium with the perfect crystal. A strongly bound one soon fills its sites, and then gains less.", "easiest_direction_less_the_perfect_crystal_eV": {"r²SCAN": -1.08, "PBEsol": -1.07, "RPBE": -0.94}, "agreement": "The methods agree on the sign. In r²SCAN, PBEsol and RPBE that flux has a lower activation energy along the boundary. They span 0.14 eV, or 13% of the largest."}, "log10_rates": {"about": "The common logarithm of (kT/h) exp(−E/kT), per second, with that activation energy as E. The prefactor is assumed, and entropies and correlation are left out, so it may be off by a few powers of ten.", "at_100_C": {"easiest direction": {"r²SCAN": -1.4, "PBEsol": -2.9, "RPBE": 0.9, "spread": 3.8}, "perfect crystal": {"r²SCAN": -11.4, "PBEsol": -13.0, "RPBE": -8.2, "spread": 4.8}}, "at_400_C": {"easiest direction": {"r²SCAN": 5.2, "PBEsol": 4.4, "RPBE": 6.5, "spread": 2.1}, "perfect crystal": {"r²SCAN": -0.3, "PBEsol": -1.2, "RPBE": 1.5, "spread": 2.7}}}}, "structures": {"of": "Ag in place of Cu, with one Cu vacancy, at the boundary, relaxed in r²SCAN", "cell_A": [[10.1135, 0.0, 0.0], [5.0567, 11.0209, 0.0], [0.0, 0.0, 23.4153]], "boundary_at_z_A": 11.71, "symbols": "Cu Cu Cu Cu Cu Cu Cu Cu Cu Cu Cu Cu Cu Cu Cu Cu Cu Cu Cu Cu Cu Cu Cu Cu Cu Cu Cu Cu Cu Cu Cu Cu Cu Cu Cu Cu Cu Cu Cu Cu Cu Cu Cu Cu Cu Cu Cu Cu Cu Cu Cu Cu Cu Cu Cu Cu Cu Cu Cu Cu Cu Cu Cu Cu Cu Cu Cu Cu Cu Cu Cu Cu Cu Cu Cu Cu Cu Cu Cu Cu Cu Cu Cu Cu Cu Cu Cu Cu Cu Cu Cu Cu Cu Cu Cu Cu Cu Cu Cu Cu Cu Cu Cu Cu Cu Cu Cu Cu Cu Cu Cu Cu Cu Cu Cu Cu Cu Cu Cu Cu Cu Cu Cu Cu Cu Cu Cu Cu Cu Cu Cu Cu Cu Cu Cu Cu Cu Cu Cu Cu Cu Cu Cu Cu Cu Cu Cu Cu Cu Cu Cu Cu Cu Cu Cu Cu Cu Cu Cu Cu Cu Cu Cu Cu Cu Cu Cu Cu Cu Cu Cu Cu Cu Cu Cu Cu Cu Cu Cu Cu Cu Cu Cu Cu Cu Cu Cu Cu Cu Cu Cu Cu Cu Cu Cu Cu Cu Cu Cu Cu Cu Cu Cu Cu Cu Cu Cu Cu Cu Cu Cu Cu Cu Cu Cu Cu Cu Cu Cu Cu Cu Cu Ag", "lowest_form_A": [[1.26, 10.59, 0.04], [1.26, 7.37, 0.92], [0.0, 1.46, 1.1], [1.26, 3.48, 1.74], [0.0, 9.27, 1.76], [0.0, 3.76, 21.65], [1.26, 8.99, 21.68], [0.0, 6.97, 22.31], [1.26, 1.86, 22.49], [1.26, 5.08, 23.37], [3.79, 10.59, 0.04], [3.79, 7.37, 0.92], [2.53, 1.46, 1.1], [3.79, 3.48, 1.74], [2.53, 9.27, 1.76], [2.53, 3.76, 21.65], [3.79, 8.99, 21.68], [2.53, 6.97, 22.31], [3.79, 1.86, 22.49], [3.79, 5.08, 23.37], [6.32, 10.59, 0.04], [6.32, 7.37, 0.92], [5.06, 1.46, 1.1], [6.32, 3.48, 1.74], [5.06, 9.27, 1.76], [5.06, 3.76, 21.65], [6.32, 8.99, 21.68], [5.06, 6.97, 22.31], [6.32, 1.86, 22.49], [6.32, 5.08, 23.37], [8.85, 10.59, 0.04], [8.85, 7.37, 0.92], [7.58, 1.46, 1.1], [8.85, 3.48, 1.74], [7.58, 9.27, 1.76], [7.58, 3.76, 21.65], [8.85, 8.99, 21.68], [7.58, 6.97, 22.31], [8.85, 1.86, 22.49], [8.85, 5.08, 23.37], [-0.0, 5.63, 2.31], [1.26, 0.13, 2.72], [1.26, 7.7, 3.34], [-0.0, 2.16, 3.49], [1.26, 4.24, 4.11], [-0.0, 9.7, 4.28], [-0.0, 6.26, 4.92], [1.26, 0.69, 5.16], [-0.0, 2.75, 5.87], [1.26, 8.27, 5.85], [1.26, 4.8, 6.55], [-0.0, 10.28, 6.79], [-0.0, 6.84, 7.42], [1.26, 1.26, 7.62], [0.0, 3.34, 8.25], [1.26, 8.83, 8.35], [1.26, 5.37, 8.95], [-0.01, 10.92, 9.4], [0.01, 7.23, 9.94], [1.26, 2.05, 10.02], [0.02, 4.12, 10.62], [1.26, 9.2, 10.72], [1.26, 0.38, 11.75], [1.26, 3.81, 12.66], [0.02, 9.46, 12.8], [0.01, 1.78, 13.42], [-0.03, 5.36, 14.14], [1.26, 10.88, 14.38], [1.26, 3.3, 15.06], [0.01, 8.85, 15.18], [1.26, 6.78, 15.79], [-0.0, 1.31, 15.96], [0.0, 4.75, 16.64], [1.26, 10.32, 16.83], [0.0, 8.27, 17.56], [1.26, 2.74, 17.55], [1.26, 6.2, 18.26], [-0.0, 0.74, 18.49], [0.0, 4.18, 19.13], [1.26, 9.76, 19.29], [0.0, 7.67, 19.93], [1.26, 2.18, 20.07], [1.26, 5.64, 20.69], [-0.0, 0.12, 21.1], [2.53, 5.63, 2.31], [3.79, 0.13, 2.72], [3.79, 7.7, 3.34], [2.53, 2.16, 3.49], [3.79, 4.24, 4.12], [2.53, 9.7, 4.28], [2.53, 6.26, 4.92], [3.79, 0.69, 5.15], [2.53, 2.75, 5.87], [3.79, 8.27, 5.85], [3.79, 4.81, 6.56], [2.53, 10.28, 6.79], [2.53, 6.84, 7.42], [3.79, 1.26, 7.61], [2.53, 3.34, 8.25], [3.79, 8.83, 8.36], [3.79, 5.38, 8.98], [2.53, 10.92, 9.4], [2.51, 7.24, 9.94], [3.78, 2.04, 10.02], [2.5, 4.12, 10.62], [3.78, 9.14, 10.77], [3.77, 5.96, 11.68], [3.8, 0.38, 11.76], [3.78, 3.69, 12.64], [2.5, 9.46, 12.8], [3.78, 7.5, 13.5], [2.52, 1.78, 13.42], [2.56, 5.35, 14.14], [3.78, 10.88, 14.38], [3.8, 3.29, 15.05], [2.52, 8.85, 15.18], [3.8, 6.78, 15.86], [2.53, 1.31, 15.96], [2.53, 4.75, 16.64], [3.79, 10.33, 16.84], [2.53, 8.27, 17.56], [3.79, 2.74, 17.56], [3.8, 6.2, 18.28], [2.53, 0.74, 18.49], [2.53, 4.18, 19.13], [3.79, 9.76, 19.3], [2.53, 7.67, 19.93], [3.79, 2.18, 20.07], [3.79, 5.64, 20.7], [2.53, 0.12, 21.1], [5.06, 5.63, 2.31], [6.32, 0.13, 2.72], [6.32, 7.7, 3.34], [5.06, 2.16, 3.49], [6.32, 4.24, 4.12], [5.06, 9.7, 4.28], [5.06, 6.26, 4.92], [6.32, 0.69, 5.15], [5.06, 2.75, 5.86], [6.32, 8.27, 5.85], [6.32, 4.81, 6.56], [5.06, 10.28, 6.79], [5.06, 6.83, 7.42], [6.32, 1.26, 7.6], [5.06, 3.34, 8.24], [6.32, 8.83, 8.37], [6.32, 5.37, 8.98], [5.06, 10.9, 9.42], [5.05, 7.24, 9.93], [6.32, 2.04, 10.02], [5.05, 4.08, 10.61], [6.32, 9.13, 10.78], [6.32, 5.96, 11.67], [6.32, 0.4, 11.77], [6.32, 3.67, 12.63], [5.05, 9.51, 12.8], [6.32, 7.52, 13.48], [5.05, 1.76, 13.45], [5.07, 5.38, 14.05], [6.32, 10.89, 14.38], [6.32, 3.31, 15.05], [5.05, 8.87, 15.2], [6.32, 6.78, 15.85], [5.06, 1.31, 15.97], [5.06, 4.75, 16.63], [6.32, 10.33, 16.84], [5.06, 8.27, 17.57], [6.32, 2.74, 17.56], [6.32, 6.2, 18.27], [5.06, 0.74, 18.49], [5.06, 4.18, 19.13], [6.32, 9.76, 19.3], [5.06, 7.67, 19.94], [6.32, 2.18, 20.07], [6.32, 5.64, 20.7], [5.06, 0.12, 21.1], [7.58, 5.63, 2.31], [8.85, 0.13, 2.72], [8.85, 7.7, 3.34], [7.58, 2.16, 3.49], [8.85, 4.24, 4.12], [7.58, 9.7, 4.28], [7.58, 6.26, 4.92], [8.85, 0.69, 5.15], [7.58, 2.75, 5.86], [8.85, 8.27, 5.85], [8.85, 4.81, 6.56], [7.58, 10.27, 6.79], [7.58, 6.83, 7.42], [8.85, 1.26, 7.61], [7.58, 3.34, 8.24], [8.85, 8.83, 8.36], [8.85, 5.37, 8.98], [7.58, 10.9, 9.42], [7.59, 7.24, 9.93], [8.86, 2.04, 10.02], [7.59, 4.08, 10.62], [8.85, 9.14, 10.77], [8.86, 5.96, 11.68], [8.84, 0.39, 11.76], [8.86, 3.69, 12.64], [7.59, 9.51, 12.8], [8.86, 7.5, 13.5], [7.59, 1.76, 13.45], [7.58, 5.38, 14.05], [8.86, 10.88, 14.38], [8.84, 3.3, 15.05], [7.59, 8.87, 15.2], [8.85, 6.78, 15.86], [7.58, 1.31, 15.97], [7.58, 4.75, 16.63], [8.85, 10.33, 16.84], [7.58, 8.27, 17.57], [8.85, 2.74, 17.56], [8.85, 6.2, 18.28], [7.58, 0.74, 18.48], [7.58, 4.18, 19.13], [8.85, 9.76, 19.3], [7.58, 7.67, 19.94], [8.85, 2.18, 20.07], [8.85, 5.64, 20.7], [7.58, 0.12, 21.1], [1.26, 6.98, 12.4]], "top_of_the_easiest_route_A": [[1.26, 10.59, 0.04], [1.26, 7.37, 0.92], [0.0, 1.46, 1.1], [1.26, 3.48, 1.74], [0.0, 9.27, 1.76], [0.0, 3.76, 21.65], [1.26, 8.99, 21.68], [0.0, 6.97, 22.31], [1.26, 1.86, 22.49], [1.26, 5.08, 23.37], [3.79, 10.59, 0.04], [3.79, 7.37, 0.92], [2.53, 1.46, 1.1], [3.79, 3.48, 1.74], [2.53, 9.27, 1.76], [2.53, 3.76, 21.65], [3.79, 8.99, 21.68], [2.53, 6.97, 22.31], [3.79, 1.86, 22.49], [3.79, 5.08, 23.37], [6.32, 10.59, 0.04], [6.32, 7.37, 0.92], [5.06, 1.46, 1.1], [6.32, 3.48, 1.74], [5.06, 9.27, 1.76], [5.06, 3.76, 21.65], [6.32, 8.99, 21.68], [5.06, 6.97, 22.31], [6.32, 1.86, 22.49], [6.32, 5.08, 23.37], [8.85, 10.59, 0.04], [8.85, 7.37, 0.92], [7.58, 1.46, 1.1], [8.85, 3.48, 1.74], [7.58, 9.27, 1.76], [7.58, 3.76, 21.65], [8.85, 8.99, 21.68], [7.58, 6.97, 22.31], [8.85, 1.86, 22.49], [8.85, 5.08, 23.37], [-0.0, 5.63, 2.31], [1.26, 0.13, 2.72], [1.26, 7.7, 3.33], [-0.0, 2.14, 3.49], [1.26, 4.23, 4.11], [-0.0, 9.69, 4.28], [-0.01, 6.25, 4.9], [1.26, 0.68, 5.17], [0.0, 2.72, 5.87], [1.26, 8.26, 5.84], [1.25, 4.79, 6.52], [-0.01, 10.26, 6.81], [-0.02, 6.81, 7.38], [1.28, 1.24, 7.7], [0.01, 3.3, 8.24], [1.27, 8.79, 8.37], [1.23, 5.37, 8.9], [-0.0, 10.84, 9.41], [-0.01, 7.21, 9.89], [0.06, 4.02, 10.58], [1.26, 9.09, 10.8], [1.15, 6.08, 11.76], [1.2, 0.36, 11.7], [1.29, 3.72, 12.63], [0.0, 9.55, 12.82], [1.27, 7.57, 13.55], [0.01, 1.76, 13.42], [-0.0, 5.39, 14.04], [1.26, 10.91, 14.42], [1.27, 3.31, 15.03], [-0.02, 8.89, 15.21], [1.26, 6.79, 15.87], [0.0, 1.34, 15.98], [0.0, 4.76, 16.62], [1.26, 10.35, 16.86], [-0.0, 8.28, 17.57], [1.27, 2.76, 17.55], [1.26, 6.2, 18.28], [0.0, 0.76, 18.49], [0.0, 4.18, 19.13], [1.26, 9.77, 19.31], [-0.0, 7.67, 19.93], [1.26, 2.19, 20.08], [1.26, 5.64, 20.7], [0.0, 0.12, 21.11], [2.53, 5.63, 2.31], [3.79, 0.13, 2.72], [3.79, 7.7, 3.33], [2.53, 2.14, 3.49], [3.79, 4.23, 4.11], [2.53, 9.69, 4.28], [2.53, 6.25, 4.9], [3.79, 0.68, 5.17], [2.53, 2.72, 5.87], [3.8, 8.26, 5.84], [3.8, 4.8, 6.52], [2.52, 10.25, 6.79], [2.53, 6.82, 7.38], [3.77, 1.24, 7.7], [2.53, 3.4, 8.19], [3.78, 8.79, 8.37], [3.82, 5.37, 8.9], [2.52, 10.87, 9.42], [2.52, 7.18, 9.94], [3.85, 0.36, 11.69], [2.52, 4.48, 10.66], [3.78, 9.09, 10.8], [3.89, 6.08, 11.76], [3.77, 3.72, 12.63], [2.53, 9.54, 12.83], [3.78, 7.57, 13.55], [2.53, 1.74, 13.36], [2.53, 5.42, 14.06], [3.8, 10.91, 14.41], [3.79, 3.31, 15.03], [2.53, 8.9, 15.24], [3.79, 6.79, 15.87], [2.53, 1.34, 15.96], [2.53, 4.76, 16.63], [3.8, 10.35, 16.86], [2.53, 8.28, 17.59], [3.79, 2.75, 17.55], [3.79, 6.2, 18.28], [2.53, 0.76, 18.49], [2.53, 4.18, 19.13], [3.79, 9.77, 19.31], [2.53, 7.67, 19.94], [3.79, 2.19, 20.08], [3.79, 5.64, 20.7], [2.53, 0.12, 21.1], [5.06, 5.63, 2.31], [6.32, 0.13, 2.72], [6.32, 7.7, 3.34], [5.06, 2.14, 3.49], [6.32, 4.22, 4.12], [5.06, 9.69, 4.28], [5.06, 6.25, 4.9], [6.32, 0.67, 5.15], [5.05, 2.72, 5.87], [6.33, 8.26, 5.84], [6.32, 4.77, 6.56], [5.06, 10.26, 6.81], [5.07, 6.81, 7.38], [6.3, 1.22, 7.61], [5.04, 3.3, 8.24], [6.31, 8.77, 8.35], [6.32, 5.31, 8.98], [5.05, 10.84, 9.41], [5.06, 7.21, 9.89], [6.27, 1.99, 9.98], [4.99, 4.01, 10.58], [6.31, 9.06, 10.81], [6.34, 5.91, 11.62], [6.34, 0.38, 11.75], [6.3, 3.66, 12.61], [5.05, 9.55, 12.82], [6.32, 7.52, 13.41], [5.05, 1.76, 13.42], [5.06, 5.4, 14.04], [6.32, 10.91, 14.41], [6.32, 3.32, 15.03], [5.07, 8.89, 15.21], [6.32, 6.78, 15.81], [5.06, 1.34, 15.98], [5.06, 4.76, 16.62], [6.33, 10.34, 16.85], [5.06, 8.28, 17.57], [6.32, 2.76, 17.55], [6.32, 6.21, 18.26], [5.05, 0.76, 18.49], [5.06, 4.18, 19.13], [6.32, 9.77, 19.3], [5.06, 7.67, 19.93], [6.32, 2.19, 20.08], [6.32, 5.64, 20.69], [5.06, 0.12, 21.1], [7.58, 5.62, 2.32], [8.85, 0.13, 2.72], [8.84, 7.7, 3.34], [7.58, 2.14, 3.48], [8.85, 4.22, 4.12], [7.58, 9.7, 4.28], [7.58, 6.24, 4.91], [8.85, 0.67, 5.15], [7.58, 2.72, 5.86], [8.84, 8.26, 5.84], [8.85, 4.77, 6.56], [7.58, 10.25, 6.8], [7.58, 6.79, 7.4], [8.86, 1.22, 7.61], [7.58, 3.29, 8.23], [8.86, 8.77, 8.35], [8.84, 5.31, 8.98], [7.58, 10.69, 9.36], [7.58, 7.21, 9.89], [8.9, 1.99, 9.98], [7.58, 3.98, 10.59], [8.85, 9.06, 10.81], [8.82, 5.91, 11.62], [8.83, 0.38, 11.75], [8.87, 3.67, 12.61], [7.58, 9.57, 12.8], [8.86, 7.52, 13.41], [7.59, 1.76, 13.44], [7.58, 5.38, 14.01], [8.85, 10.91, 14.41], [8.85, 3.32, 15.03], [7.59, 8.87, 15.17], [8.85, 6.78, 15.81], [7.59, 1.33, 15.98], [7.58, 4.76, 16.61], [8.84, 10.34, 16.85], [7.58, 8.28, 17.55], [8.85, 2.76, 17.55], [8.85, 6.21, 18.26], [7.58, 0.76, 18.5], [7.58, 4.19, 19.12], [8.85, 9.76, 19.3], [7.58, 7.67, 19.92], [8.85, 2.19, 20.08], [8.85, 5.64, 20.69], [7.58, 0.12, 21.11], [2.52, 2.04, 10.32]]}, "run_times": ["search for forms and paths on the learned potential PET-MAD, 21 runs (107 to 225 atoms): 2 to 5,897 s each on 8 vCPUs (AMD EPYC, Intel Xeon).", "search for forms and paths on the learned potential PET-MAD, 2 runs (223 to 225 atoms): 3,170 to 6,966 s each on 16 vCPUs (AMD EPYC, Intel Xeon).", "force constants on the learned potential PET-MAD, from which DFT's optimiser starts, 26 runs (223 to 225 atoms): 68 to 389 s each on 8 vCPUs (AMD EPYC, Intel Xeon).", "r²SCAN relaxations of forms, paths and saddles in the DFT code, 32 runs (223 to 225 atoms): 13 to 80 s each on one H100.", "r²SCAN single point, with a search for lower electronic states, in the DFT code, 26 runs (223 to 225 atoms): 63 to 71 s each on one H100.", "PBEsol stresses of the perfect crystal, for its lattice, in the DFT code (1 atoms): 4 s on 16 vCPUs (AMD EPYC).", "PBEsol single point, with a search for lower electronic states, in the DFT code, 12 runs (223 to 225 atoms): 35 to 41 s each on one H100.", "RPBE stresses of the perfect crystal, for its lattice, in the DFT code (1 atoms): 5 s on 16 vCPUs (AMD EPYC).", "RPBE single point, with a search for lower electronic states, in the DFT code, 12 runs (223 to 225 atoms): 34 to 48 s each on one H100.", "r²SCAN single point, with a search for lower electronic states, in the DFT code, 6 runs (107 to 224 atoms): 30 to 56 s each on one H200.", "PBEsol single point, with a search for lower electronic states, in the DFT code (224 atoms): 35 s on one H200.", "RPBE single point, with a search for lower electronic states, in the DFT code (224 atoms): 37 s on one H200.", "r²SCAN relaxations of forms, paths and saddles in the DFT code, 5 runs (107 to 108 atoms): 112 to 217 s each on 8 vCPUs (AMD EPYC).", "PBEsol single point, with a search for lower electronic states, in the DFT code, 4 runs (107 to 108 atoms): 311 to 349 s each on 8 vCPUs (AMD EPYC).", "RPBE single point, with a search for lower electronic states, in the DFT code, 4 runs (107 to 108 atoms): 305 to 349 s each on 8 vCPUs (AMD EPYC).", "r²SCAN single point, with a search for lower electronic states, in the DFT code (108 atoms): 371 s on 16 vCPUs (AMD EPYC)."]}